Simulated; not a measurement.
{"formula": "V2IrC", "space_group": "R3m", "property": "Mössbauer parameters", "of": {"nucleus": "193Ir"}, "method": {"name": "r²SCAN", "program": "dft", "known_error": "These runs use's own PAW data, which differ from the ground state's."}, "notes": ["Spin–orbit coupling is left out, which can move the gradients at and beside Ir. In our tests it moved some heavy elements' by next to nothing, and Bi's in Bi₂Se₃ by over half."], "structure": {"cell": {"a": 2.837, "c": 19.59}, "sites": [["V", "3a", 0, 0, 0], ["V", "3a", 0, 0, 0.2172], ["Ir", "3a", 0, 0, 0.4403], ["C", "3a", 0, 0, 0.6085]], "relaxed_in": "r²SCAN", "starting_structure": "a calculated one from the Alexandria database"}, "values": {"sites": {"Ir": {"isomer_shift_mm_per_s": 0.58, "quadrupole_splitting_mm_per_s": -2.39, "Vzz_1e21_V_per_m2": -15.5, "asymmetry": 0, "Vzz_axis": "along c"}}}, "ground_state": {"method": "r²SCAN", "program": "dft", "energy_above_hull_meV_per_atom": 28, "magnetic_order": "none"}, "notes_on_the_results": {"notes": ["The parameters are for atoms at rest. Velocities are for the γ ray of 73 keV. The splitting has the sign of eQVzz, for the ground level's tabulated quadrupole moment Q of +751 mb (Stone, IAEA, INDC(NDS)-0833, 2021).", "By Löwdin's projections in the DFT code, Ir's d orbitals hold 7.89 electrons, and dxy + dx²−y² − (dxz + dyz)/2 − dz² is −0.11, with z along the axis of Vzz. These counts move charge from anions to cations, so they compare only between sites with like neighbours, and to about 0.03 electron. A positive imbalance makes Vzz more positive, but uneven p orbitals, which aren't counted, often outweigh it.", "The isomer shift is against Ir metal, from the density at the nucleus by a straight line that is fitted to the measured shifts of 7 sites. So few sites make the known error itself unsure, and five of them are complex ions, which we calculated in salts of our own choice."]}, "run_times": {"this_property": ["r²SCAN single point with electric field gradients (4 atoms, 25,600 k-points): 74 s on 4 vCPUs (Intel Xeon).", "r²SCAN single point with electric field gradients on a coarser k-mesh as a check (4 atoms, 10,800 k-points): 94 s on 4 vCPUs (Intel Xeon).", "r²SCAN single point (4 atoms, 6,125 k-points): 33 s on 4 vCPUs (AMD EPYC).", "Together these used 13 vCPU-minutes."]}}